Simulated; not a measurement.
{"formula": "SrSn(SO4)2", "space_group": "P-3", "property": "infrared spectrum", "method": {"name": "r²SCAN, from the harmonic vibrations at Γ and the Born charges", "program": "dft", "known_error": "In our tests of r²SCAN on 200 measured infrared and Raman lines of 41 crystals, half of the frequencies were within 1.6% and nine in ten within 7%, soft ones worst, but no intensity was compared with a measurement."}, "notes": ["By symmetry, the optical modes are 5Ag + 5Eg, seen in Raman spectra alone; and 6Au + 6Eu, seen in infrared spectra alone.", "Only a few kinds of bond are examined in naming a mode's motion, so it may also stretch others.", "An imaginary frequency means that in r²SCAN the crystal would distort along that vibration.", "The lines are at their harmonic, transverse frequencies, and a negative one is imaginary. Stability away from Γ wasn't calculated. Intensities are areas, averaged over directions and for a mole of the formula as it's written. A relative one has the largest as 100, and is null where symmetry forbids the line. Brackets give the direction of the field that is absorbed. Only the main shares of the kinetic energy are given.", "The values leave out spin–orbit coupling.", "The remaining notes are on the crystal's structure and ground state.", "The gap in r²SCAN is typically 20 to 30% too narrow, by our tests."], "structure": {"cell": {"a": 5.243, "c": 7.817}, "sites": [["Sr", "1a", 0, 0, 0], ["Sn", "1b", 0, 0, 0.5], ["S", "2d", "1/3", "2/3", 0.2033], ["O", "2d", "1/3", "2/3", 0.0151], ["O", "6g", 0.1398, 0.3615, 0.2661]], "relaxed_in": "r²SCAN", "starting_structure": "a calculated one from the Alexandria database"}, "values": {"infrared_active_lines": 12, "strongest_line_cm-1": null, "as_calculated_for_the_unstable_structure": {"strongest_line_cm-1": 1031, "its_intensity_km_per_mol": 6491, "total_intensity_km_per_mol": 10160, "highest_polar_longitudinal_frequency_cm-1": 1208, "lines": [{"frequency_cm-1": -83, "symmetry": "Eu (⊥ c)", "relative_intensity": 5, "raman_active": false, "kinetic_energy": "O 76%, Sr 21%", "motion": "turns SO₄ groups"}, {"frequency_cm-1": 68, "symmetry": "Au (∥ c)", "relative_intensity": 0, "raman_active": false, "kinetic_energy": "O 99%", "motion": "turns SO₄ groups"}, {"frequency_cm-1": 71, "symmetry": "Ag", "relative_intensity": null, "raman_active": true, "kinetic_energy": "O 98%", "motion": "turns SO₄ groups"}, {"frequency_cm-1": 71, "symmetry": "Eu (⊥ c)", "relative_intensity": 3, "raman_active": false, "kinetic_energy": "Sn 64%, Sr 19%"}, {"frequency_cm-1": 107, "symmetry": "Au (∥ c)", "relative_intensity": 9, "raman_active": false, "kinetic_energy": "O 35%, Sn 35%, S 16%"}, {"frequency_cm-1": 108, "symmetry": "Eg", "relative_intensity": null, "raman_active": true, "kinetic_energy": "O 80%, S 20%", "motion": "shifts SO₄ groups"}, {"frequency_cm-1": 131, "symmetry": "Eu (⊥ c)", "relative_intensity": 6, "raman_active": false, "kinetic_energy": "O 49%, Sr 37%"}, {"frequency_cm-1": 163, "symmetry": "Eg", "relative_intensity": null, "raman_active": true, "kinetic_energy": "O 90%", "motion": "turns SO₄ groups"}, {"frequency_cm-1": 184, "symmetry": "Au (∥ c)", "relative_intensity": 0, "raman_active": false, "kinetic_energy": "Sr 63%, Sn 35%"}, {"frequency_cm-1": 198, "symmetry": "Ag", "relative_intensity": null, "raman_active": true, "kinetic_energy": "O 64%, S 36%", "motion": "shifts SO₄ groups"}, {"frequency_cm-1": 432, "symmetry": "Eu (⊥ c)", "relative_intensity": 0, "raman_active": false, "kinetic_energy": "O 100%", "motion": "bends SO₄ groups"}, {"frequency_cm-1": 437, "symmetry": "Eg", "relative_intensity": null, "raman_active": true, "kinetic_energy": "O 100%", "motion": "bends SO₄ groups"}, {"frequency_cm-1": 599, "symmetry": "Eu (⊥ c)", "relative_intensity": 3, "raman_active": false, "kinetic_energy": "O 74%, S 25%", "motion": "bends SO₄ groups"}, {"frequency_cm-1": 602, "symmetry": "Au (∥ c)", "relative_intensity": 3, "raman_active": false, "kinetic_energy": "O 78%, S 22%", "motion": "bends SO₄ groups"}, {"frequency_cm-1": 604, "symmetry": "Eg", "relative_intensity": null, "raman_active": true, "kinetic_energy": "O 75%, S 25%", "motion": "bends SO₄ groups"}, {"frequency_cm-1": 617, "symmetry": "Ag", "relative_intensity": null, "raman_active": true, "kinetic_energy": "O 83%, S 17%", "motion": "bends SO₄ groups"}, {"frequency_cm-1": 980, "symmetry": "Au (∥ c)", "relative_intensity": 3, "raman_active": false, "kinetic_energy": "O 99%", "motion": "stretches S–O symmetrically"}, {"frequency_cm-1": 992, "symmetry": "Ag", "relative_intensity": null, "raman_active": true, "kinetic_energy": "O 100%", "motion": "stretches S–O symmetrically"}, {"frequency_cm-1": 1031, "symmetry": "Eu (⊥ c)", "relative_intensity": 100, "raman_active": false, "kinetic_energy": "O 54%, S 46%", "motion": "stretches S–O antisymmetrically"}, {"frequency_cm-1": 1063, "symmetry": "Eg", "relative_intensity": null, "raman_active": true, "kinetic_energy": "O 55%, S 45%", "motion": "stretches S–O antisymmetrically"}, {"frequency_cm-1": 1141, "symmetry": "Au (∥ c)", "relative_intensity": 24, "raman_active": false, "kinetic_energy": "O 56%, S 44%", "motion": "stretches S–O antisymmetrically"}, {"frequency_cm-1": 1185, "symmetry": "Ag", "relative_intensity": null, "raman_active": true, "kinetic_energy": "O 55%, S 45%", "motion": "stretches S–O antisymmetrically"}]}}, "ground_state": {"method": "r²SCAN", "program": "dft", "energy_above_hull_meV_per_atom": 105, "magnetic_order": "none"}, "notes_on_the_results": {"notes": ["No line or strength counts as a value, since the structure is unstable.", "The Born charges, as means over directions and each element's atoms, are 2.57 for Sr, 3.52 for Sn, 4.16 for S and −1.80 for O. A line's dipole needn't follow from the mean Born charges, since their principal values run from 2.91 to 4.75 for Sn, from 3.16 to 4.66 for S and from −3.50 to −0.88 for O."]}, "run_times": {"this_property": ["r²SCAN DFPT Γ-point phonons, permittivity and Born charges with their ground state (12 atoms, 48 k-points, further k-points of its own for the field's response): 30 s on 16 vCPUs (Intel Xeon)."]}}